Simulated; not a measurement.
{"formula": "Cs2KScSb2", "space_group": "Ibam", "property": "electric field gradients and quadrupole couplings", "method": {"name": "r²SCAN+rVV10", "program": "dft", "known_error": "In our tests on 74 crystals, 83 quadrupole couplings of various elements lay typically 10% from the measured ones, and within 25% four times in five, though small ones can be far off."}, "notes": ["The gradients are for atoms at rest. Vzz is the tensor's principal value of largest size. A coupling is the size of eQVzz/h, for the isotope's tabulated quadrupole moment Q (Stone, IAEA, INDC(NDS)-0833, 2021).", "Spin–orbit coupling is left out, which can move the gradients at and beside Sb. In our tests it moved some heavy elements' by next to nothing, and Bi's in Bi₂Se₃ by over half.", "The remaining notes are on the crystal's structure and ground state.", "The gap in r²SCAN+rVV10 is typically 20 to 30% too narrow, by our tests."], "caution": "Some of these results are doubtful; see the notes after them.", "structure": {"cell": {"a": 7.991, "b": 17.028, "c": 7.439}, "sites": [["Cs", "8j", 0.232, 0.1788, 0], ["K", "4a", 0, 0, 0.25], ["Sc", "4b", 0.5, 0, 0.25], ["Sb", "8j", 0.1934, 0.4064, 0]], "relaxed_in": "r²SCAN+rVV10", "starting_structure": "a guess, made by putting other elements into another crystal's structure, and relaxing or resizing it with learned potentials"}, "values": {"sites": {"Cs": {"Vzz_1e21_V_per_m2": 5.46, "asymmetry": 0.91, "isotope": "133Cs", "quadrupole_coupling_size_MHz": 0.453, "highest_NQR_line_MHz": 0.088}, "K": {"Vzz_1e21_V_per_m2": -3.1, "asymmetry": 0.3, "isotope": "39K", "quadrupole_coupling_size_MHz": 4.52, "highest_NQR_line_MHz": 2.3}, "Sc": {"Vzz_1e21_V_per_m2": -1.93, "asymmetry": 0.03, "isotope": "45Sc", "quadrupole_coupling_size_MHz": 10.3, "highest_NQR_line_MHz": 2.2}, "Sb": {"Vzz_1e21_V_per_m2": 5.62, "asymmetry": 0.33, "Vzz_axis": "at 83° to its shortest bond (to Sc)", "isotope": "121Sb", "quadrupole_coupling_size_MHz": 73.8, "highest_NQR_line_MHz": 21.7}}}, "ground_state": {"method": "r²SCAN+rVV10", "program": "dft", "energy_above_hull_meV_per_atom": 0, "magnetic_order": "none"}, "notes_on_the_results": {"notes": ["By Löwdin's projections, Sb's p orbital along the axis of Vzz holds 1.41 electrons, and the two across it 1.41 each on average. These counts move charge from anions to cations, so they compare only between sites with like neighbours, and to about 0.03 electron. In our tests an imbalance of under 0.2 electron followed the gradient poorly.", "Where the asymmetry is near 1, Vzz's sign and axis say little."]}, "run_times": {"this_property": ["r²SCAN+rVV10 single point with electric field gradients (12 atoms, 75 k-points): 69 s on 4 vCPUs (Intel Xeon).", "r²SCAN+rVV10 single point (12 atoms, 75 k-points): 60 s on 4 vCPUs (Intel Xeon).", "Together these used 8.6 vCPU-minutes."]}}